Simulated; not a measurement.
{"formula": "Pd3PtCu4", "space_group": "P4/mmm", "property": "orbital make-up of the electronic states", "method": {"name": "r²SCAN, with Löwdin's projections of the states", "program": "our DFT code", "known_error": "In our tests on 61 crystals, our DFT code and VASP agreed within 0.05 eV on a centre and 1 point on a share nine times in ten, but another choice of orbitals often changes a share by 10 to 60% of itself, and typically moves a centre by 0.1 eV, or by 0.3 for an early metal's d and 0.7 for a metal's p."}, "notes": ["Our DFT code projects the states on free atoms' orbitals, made orthogonal by Löwdin's method, and our own script averages over energy, so counts and shares are approximate.", "A shell's centre is the mean energy of the middle 80% of its filled states, over all its element's atoms, and its marks are the means around their 10% and 90% points. Its count includes its share of the bonds, so a formally empty shell has one too.", "Energies are from the Fermi level, and states are counted down to −12 eV. A shell may have gaps between its marks, so its centre is a mean and needn't be a level. Weight in a distant band can pull a mark far out, and the centre too.", "Densities of states are of both spins, and are converged to about 5%, except beside narrow peaks and in dips. Those at the Fermi level are averaged over about 0.1 eV, so beside a steep edge they take in its tail.", "The rest of the states lies in shells that aren't named, such as most elements' outer s, or in no orbital, as between the atoms. Most metals' empty p shells aren't projected on, so their neighbours' counts and shares take in part of that weight.", "These states are calculated without spin–orbit coupling, which would split Pt 5d."], "structure": {"cell": {"a": 2.789, "c": 13.69}, "sites": [["Pd", "1a", 0, 0, 0], ["Pd", "2g", 0, 0, 0.2485], ["Pt", "1b", 0, 0, 0.5], ["Cu", "2h", 0.5, 0.5, 0.1243], ["Cu", "2h", 0.5, 0.5, 0.374]], "relaxed_in": "r²SCAN", "starting_structure": "a calculated one from the Alexandria database"}, "values": {"filled_shells": {"Pd 4d": {"electrons_per_atom": 9.5, "centre_eV": -2.53, "lower_mark_eV": -4.5, "upper_mark_eV": -0.5}, "Pt 5d": {"electrons_per_atom": 9.1, "centre_eV": -2.95, "lower_mark_eV": -5.3, "upper_mark_eV": -0.5}, "Cu 3d": {"electrons_per_atom": 9.7, "centre_eV": -2.14, "lower_mark_eV": -3.9, "upper_mark_eV": -0.8}}, "states_at_the_fermi_level_per_eV_per_atom": 0.55, "mean_states_per_eV_per_atom_in_ranges_from_the_fermi_level": {"−1.5 to 0 eV": 2.02, "−0.3 to 0 eV": 1.33, "0 to 0.3 eV": 0.4, "0 to 1.5 eV": 0.27}, "shares_at_the_fermi_level_percent": {"Pd 4d": 37, "Cu 3d": 26, "Pt 5d": 15, "the rest": 22}, "states_at_the_fermi_level_per_eV_per_atom_of_its_element": {"Pd 4d": 0.55, "Pt 5d": 0.67, "Cu 3d": 0.28}}, "ground_state": {"method": "r²SCAN", "program": "our DFT code", "energy_above_hull_meV_per_atom": 16, "magnetic_order": "none"}, "notes_on_the_results": {"notes": ["Within 1.5 eV of the Fermi level the density of states, per eV and atom and averaged over about 0.1 eV, is highest (3.15) at −1.20 eV. Within 1.5 eV of the Fermi level it is lowest (0.20) at +1.45 eV."]}, "run_times": {"this_property": ["Our DFT code, r²SCAN single point with density of states (8 atoms, 507 k-points, 2,645-point k-mesh for the density of states): 49 s on 4 vCPUs (AMD EPYC)."]}}